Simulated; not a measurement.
{"formula": "LaAuZn2", "space_group": "Cmcm", "property": "Mössbauer parameters", "of": {"nucleus": "197Au"}, "method": {"name": "r²SCAN", "program": "dft", "known_error": "Those of linear gold(I) were 11 to 38% too small, and those of square-planar gold(III) up to 1.9 mm/s off, most of all where the measured one is near zero."}, "notes": ["Spin–orbit coupling is left out, which can move the gradients at and beside Au. In our tests it moved some heavy elements' by next to nothing, and Bi's in Bi₂Se₃ by over half.", "The line was fitted to shifts from −1.47 to +2.45 mm/s, so one outside that range may be further off."], "structure": {"cell": {"a": 4.679, "b": 10.236, "c": 6.861}, "sites": [["La", "4c", 0, 0.0947, 0.25], ["Au", "4c", 0, 0.797, 0.25], ["Zn", "8f", 0, 0.3785, 0.0638]], "relaxed_in": "r²SCAN", "starting_structure": "a calculated one from the Alexandria database"}, "values": {"sites": {"Au": {"isomer_shift_mm_per_s": null, "quadrupole_splitting_mm_per_s": 2.75, "Vzz_1e21_V_per_m2": 25.3, "asymmetry": 0.38, "Vzz_axis": "along b (towards a neighbouring La)"}}}, "ground_state": {"method": "r²SCAN", "program": "dft", "energy_above_hull_meV_per_atom": 19, "magnetic_order": "none"}, "notes_on_the_results": {"notes": ["The parameters are for atoms at rest. Velocities are for the γ ray of 77.3 keV. The splitting has the sign of eQVzz, for the ground level's tabulated quadrupole moment Q of +547 mb (Stone, IAEA, INDC(NDS)-0833, 2021).", "At Au the isomer shift comes out as +4.83 mm/s.", "By Löwdin's projections in the DFT code, Au's d orbitals hold 9.64 electrons, and dxy + dx²−y² − (dxz + dyz)/2 − dz² is +0.03, with z along the axis of Vzz. These counts move charge from anions to cations, so they compare only between sites with like neighbours, and to about 0.03 electron. A positive imbalance makes Vzz more positive, but uneven p orbitals, which aren't counted, often outweigh it.", "The isomer shift is against a source in Pt, from the density at the nucleus by a straight line that is fitted to the measured shifts of 12 sites. It misses those by nearly a fifth of their range, so the shift isn't given as a value."]}, "run_times": {"this_property": ["r²SCAN single point with electric field gradients (8 atoms, 2,304 k-points): 2.4 min on 4 vCPUs (Intel Xeon).", "r²SCAN single point with electric field gradients on a coarser k-mesh as a check (8 atoms, 1,120 k-points): 52 s on 4 vCPUs (Intel Xeon).", "r²SCAN single point (8 atoms, 576 k-points): 32 s on 4 vCPUs (AMD EPYC).", "Together these used 15 vCPU-minutes."]}}